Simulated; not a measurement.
{"material": "amorphous SiO₂/largely crystalline HfO₂ with an oxide layer of 50% B and 50% Lu", "family": "dipole layers between amorphous silica and largely crystalline hafnia", "design": {"dopant": "B", "codopant": "Lu", "share": 50}, "added_cations_1e14_per_cm2": {"B": 3.63, "Lu": 3.63}, "method": "Learned potentials made this structure. NEP89 quenched the two films, and PET-MAD relaxed them, and then, with every mass set to 25 u, melted the middle of the stack at 5000 K, held it at 3200 K for 4.5 ps, cooled it to 1400 K in 9 ps and then to 100 K, and relaxed it. r²SCAN at 500 eV (PAW, Γ point, dipole correction) then relaxed it for up to 12 steps, towards 0.12 eV/Å. Atoms tagged 0 stayed where the potentials put them, and those tagged 2 moved as one body. The undoped stacks' and crystalline oxides' values were calculated beforehand in the DFT code, with the same PAW files. A threshold shift is the vacuum step of a blank, which is the same stack with a layer of HfO₂, less this stack's.", "check_against_measurements": "This method missed its check: for six elements, differences between mean shifts were 0.32 V off, where 0.25 was allowed and predicting no change gives 0.44. That supports a large change's direction, and not its size. The other quantities are unchecked. No measured shift was compared for B. No measured shift was compared for Lu.", "limits": "There is no silicon channel, gate metal or fixed charge, and the layer was put at the interface by hand. The potentials have no explicit long-range electrostatics. PET-MAD's energies favour large dipoles more than r²SCAN's do, so it probably exaggerates differences between layers. The slab's free faces can set its gap. The melt's height is fixed by an assumed volume for each oxide, which the added thickness mostly repeats.", "note": "This is one small glass. Its step scatters from glass to glass by 0.6 to 1.2 V, depending on the layer, so only the mean of many is a prediction. A state's shares are as the DFT code divides it among the atoms, and another division would give other shares.", "zero_of_the_shifts": "The blank only adds HfO₂ to HfO₂, which should shift nothing, yet its vacuum step lies 0.26 ± 0.05 V from that of the stack with no layer, for an unknown cause. So the zero of these shifts is unsure by about that much, and those from the blank were mostly more negative than the measured ones. This layer's mean shift is negative from the blank and positive from the stack with no layer, so the calculation doesn't show which way it moves a threshold.", "threshold_shift_of_all_cells_V": {"mean": -0.141, "standard_error": 0.079, "cells": 125, "mean_from_the_stack_with_no_layer": 0.133}, "r2SCAN": {"vacuum_step_hafnia_less_silica_eV": -0.407, "slab_gap_eV": 4.459, "highest_filled_state_shares": {"O": 0.95, "Si": 0.0, "Hf": 0.05, "Lu": 0.0, "B": 0.0}, "lowest_empty_state_shares": {"O": 0.68, "Si": 0.26, "Hf": 0.02, "Lu": 0.03, "B": 0.02}, "threshold_shift_V": -1.979, "largest_force_left_eV_per_angstrom": 0.075, "dopants": {"B": {"effective_coordination_number": 2.91, "oxygen_bond_angstrom": 1.371, "share_of_its_oxygens_on_Si": 0.27, "share_of_its_oxygens_on_Hf": 0.45}, "Lu": {"effective_coordination_number": 5.42, "oxygen_bond_angstrom": 2.221, "share_of_its_oxygens_on_Si": 0.17, "share_of_its_oxygens_on_Hf": 0.71}}, "Si_O_Si_bridges": 45, "oxygens_on_one_Si": 6, "O_O_bonds": 0}, "structure_from_the_learned_potentials": {"cell_angstrom": [10.5, 10.5, 29.0], "elements": "O Si Si Si O O O Si O O O Si Si O Si O Si Si Si O Si O O Si O O O Si Si O O O O O Si O O Si O O Si O O O O Si O O Si O O O O Si O Si O O O Si Si O O Si O O O O O O O O Hf O O Hf O O O O Hf O O Hf Hf O Hf O O O Hf O Hf O O O O O Hf O Hf O O O Hf O O Hf O O Hf Hf O O Hf O O O O Hf Hf O O O O Hf O Hf O O Hf O O O Hf O O O Hf O Hf O O Hf O Lu O O O B O O B O O O Lu B O B Lu O Lu O", "tags": "11100011111001000110111001011001110001011000001100101011000001110010000121212211121221122211111221212111221211112122221122111122221211222222112111111111111111111111", "positions_angstrom": [[1.041, 3.183, 11.921], [4.576, 4.217, 11.516], [6.646, 6.992, 9.325], [1.159, 3.825, 6.086], [6.919, 7.622, 6.101], [6.469, 1.469, 6.323], [10.315, 4.273, 10.053], [7.492, 4.191, 10.731], [9.766, 9.518, 12.328], [7.731, 0.546, 11.271], [3.987, 9.98, 11.414], [8.874, 3.632, 6.411], [10.361, 4.846, 8.586], [2.095, 0.907, 12.689], [3.841, 4.795, 5.89], [1.033, 4.197, 7.672], [7.846, 0.888, 7.0], [7.123, 1.251, 9.944], [4.038, 0.37, 10.034], [4.77, 3.497, 5.49], [5.386, 6.989, 12.286], [10.122, 0.841, 10.44], [1.847, 8.858, 12.986], [8.081, 8.376, 6.985], [1.217, 0.791, 8.322], [7.396, 5.563, 9.849], [1.856, 8.238, 7.503], [10.358, 4.277, 11.656], [0.59, 10.408, 9.541], [8.982, 2.022, 6.704], [10.392, 9.069, 8.955], [4.517, 7.961, 13.159], [6.2, 3.968, 11.756], [4.166, 3.514, 17.46], [2.26, 1.358, 7.22], [3.602, 4.779, 7.489], [3.718, 9.927, 8.713], [9.281, 0.502, 11.824], [2.317, 4.683, 5.297], [7.55, 2.832, 9.9], [2.401, 2.267, 11.839], [7.567, 8.204, 8.545], [1.594, 2.268, 6.071], [10.159, 4.002, 5.46], [4.715, 6.122, 5.568], [6.066, 3.047, 6.374], [4.377, 5.735, 11.935], [5.51, 1.044, 9.921], [0.318, 7.854, 7.979], [0.245, 6.421, 8.752], [1.663, 9.778, 10.567], [8.157, 9.908, 6.444], [1.941, 0.152, 18.029], [4.162, 3.597, 8.431], [9.519, 1.538, 13.014], [2.456, 9.941, 11.972], [7.372, 3.883, 5.849], [3.384, 2.216, 8.032], [7.768, 0.681, 8.586], [3.17, 9.232, 7.337], [5.41, 7.195, 6.578], [4.187, 4.031, 9.964], [6.018, 7.457, 10.788], [0.291, 9.058, 13.525], [5.585, 6.609, 8.093], [2.811, 0.039, 6.443], [2.974, 1.619, 10.437], [9.612, 7.793, 6.858], [8.996, 4.578, 7.734], [4.389, 8.449, 6.646], [5.712, 3.369, 7.946], [3.624, 3.222, 12.376], [4.227, 0.018, 23.274], [10.367, 4.958, 16.417], [5.699, 0.019, 21.889], [0.507, 1.592, 18.399], [2.934, 8.776, 23.646], [8.219, 7.017, 21.695], [6.851, 5.468, 15.588], [7.325, 8.737, 19.953], [0.244, 1.702, 14.712], [8.222, 3.518, 21.696], [9.275, 2.073, 19.296], [4.227, 3.519, 23.277], [6.811, 5.271, 22.181], [4.202, 1.29, 16.124], [3.79, 3.274, 15.437], [5.694, 7.02, 21.887], [0.128, 1.768, 23.697], [0.127, 8.77, 23.7], [3.209, 0.008, 19.573], [6.992, 5.282, 20.163], [7.9, 3.562, 19.547], [6.894, 1.776, 20.041], [4.089, 5.378, 15.722], [2.973, 0.02, 21.688], [5.375, 8.767, 23.702], [1.797, 1.714, 20.099], [9.479, 3.518, 23.277], [4.296, 5.254, 19.26], [1.56, 5.273, 22.175], [1.948, 2.749, 14.792], [1.816, 5.349, 20.011], [10.373, 1.549, 16.583], [1.564, 1.77, 22.174], [0.443, 7.022, 21.884], [4.458, 7.293, 17.649], [6.814, 1.769, 22.182], [9.962, 10.198, 18.836], [1.886, 8.744, 19.932], [5.862, 8.676, 18.348], [8.251, 6.795, 19.548], [5.699, 3.52, 21.89], [4.455, 10.196, 17.774], [1.563, 8.771, 22.173], [0.448, 0.02, 21.884], [0.125, 5.27, 23.7], [5.372, 5.27, 23.703], [9.314, 5.533, 14.345], [3.082, 3.541, 19.445], [9.477, 7.019, 23.277], [8.225, 0.013, 21.696], [4.222, 1.805, 19.493], [9.892, 7.272, 18.519], [5.552, 3.147, 14.586], [8.214, 0.205, 19.548], [2.971, 3.521, 21.693], [9.482, 0.016, 23.276], [8.185, 5.271, 23.65], [8.188, 1.771, 23.652], [0.527, 5.426, 18.248], [2.931, 5.275, 23.646], [9.244, 3.339, 14.952], [6.891, 6.887, 18.102], [6.812, 8.769, 22.18], [2.967, 7.028, 21.691], [0.446, 3.521, 21.884], [2.935, 1.772, 23.646], [4.224, 7.021, 23.275], [5.375, 1.769, 23.703], [3.227, 7.009, 19.454], [1.45, 3.502, 18.227], [8.185, 8.768, 23.653], [5.373, 5.363, 17.379], [4.494, 8.731, 19.826], [3.978, 7.625, 15.184], [6.559, 6.331, 13.377], [0.222, 5.661, 12.436], [6.721, 3.7, 17.928], [6.528, 6.574, 14.837], [6.972, 10.45, 18.004], [8.691, 4.144, 11.902], [10.16, 6.269, 13.556], [3.348, 9.513, 15.771], [9.369, 4.956, 19.302], [10.395, 7.54, 13.939], [7.294, 4.073, 14.004], [9.697, 4.577, 15.332], [1.905, 6.906, 17.884], [3.9, 10.496, 16.475], [5.588, 1.777, 17.893], [6.057, 7.694, 15.391], [0.811, 8.8, 18.05], [0.288, 10.122, 14.714]]}, "structure_after_r2SCAN": {"cell_angstrom": [10.5, 10.5, 29.0], "elements": "O Si Si Si O O O Si O O O Si Si O Si O Si Si Si O Si O O Si O O O Si Si O O O O O Si O O Si O O Si O O O O Si O O Si O O O O Si O Si O O O Si Si O O Si O O O O O O O O Hf O O Hf O O O O Hf O O Hf Hf O Hf O O O Hf O Hf O O O O O Hf O Hf O O O Hf O O Hf O O Hf Hf O O Hf O O O O Hf Hf O O O O Hf O Hf O O Hf O O O Hf O O O Hf O Hf O O Hf O Lu O O O B O O B O O O Lu B O B Lu O Lu O", "tags": "11100011111001000110111001011001110001011000001100101011000001110010000121212211121221122211111221212111221211112122221122111122221211222222112111111111111111111111", "positions_angstrom": [[1.035, 3.156, 11.892], [4.572, 4.224, 11.497], [6.64, 7.008, 9.306], [1.159, 3.825, 6.086], [6.919, 7.622, 6.101], [6.469, 1.469, 6.323], [10.34, 4.228, 10.024], [7.483, 4.199, 10.681], [9.726, 9.468, 12.222], [7.675, 0.502, 11.219], [4.002, 9.995, 11.388], [8.874, 3.632, 6.411], [10.361, 4.846, 8.586], [2.089, 0.867, 12.664], [3.841, 4.795, 5.89], [1.033, 4.197, 7.672], [7.846, 0.888, 7.0], [7.092, 1.258, 9.917], [4.025, 0.395, 10.019], [4.77, 3.497, 5.49], [5.339, 7.044, 12.198], [10.081, 0.828, 10.379], [1.803, 8.81, 12.876], [8.081, 8.376, 6.985], [1.217, 0.791, 8.322], [7.392, 5.585, 9.83], [1.856, 8.238, 7.503], [10.359, 4.25, 11.62], [0.586, 10.408, 9.525], [8.982, 2.022, 6.704], [10.392, 9.069, 8.955], [4.409, 7.96, 13.063], [6.196, 3.973, 11.707], [4.284, 3.383, 17.104], [2.26, 1.358, 7.22], [3.602, 4.779, 7.489], [3.718, 9.927, 8.713], [9.228, 0.448, 11.736], [2.317, 4.683, 5.297], [7.54, 2.831, 9.868], [2.402, 2.256, 11.864], [7.567, 8.204, 8.545], [1.594, 2.268, 6.071], [10.159, 4.002, 5.46], [4.715, 6.122, 5.568], [6.066, 3.047, 6.374], [4.372, 5.747, 11.86], [5.483, 1.085, 9.868], [0.318, 7.854, 7.979], [0.245, 6.421, 8.752], [1.686, 9.803, 10.523], [8.157, 9.908, 6.444], [2.066, 0.134, 17.601], [4.162, 3.597, 8.431], [9.478, 1.498, 12.892], [2.474, 9.91, 11.936], [7.372, 3.883, 5.849], [3.384, 2.216, 8.032], [7.768, 0.681, 8.586], [3.17, 9.232, 7.337], [5.41, 7.195, 6.578], [4.161, 4.018, 9.959], [5.965, 7.508, 10.711], [0.263, 9.036, 13.419], [5.585, 6.609, 8.093], [2.811, 0.039, 6.443], [2.979, 1.645, 10.447], [9.612, 7.793, 6.858], [8.996, 4.578, 7.734], [4.389, 8.449, 6.646], [5.712, 3.369, 7.946], [3.64, 3.226, 12.396], [4.37, -0.08, 22.802], [10.668, 4.952, 15.934], [5.843, -0.078, 21.417], [0.62, 1.526, 18.062], [3.078, 8.678, 23.174], [8.363, 6.92, 21.222], [6.83, 5.54, 15.346], [7.472, 8.64, 19.468], [0.246, 1.676, 14.518], [8.366, 3.421, 21.223], [9.457, 1.941, 19.076], [4.37, 3.421, 22.804], [6.955, 5.174, 21.708], [4.114, 1.159, 15.699], [3.808, 3.184, 15.123], [5.838, 6.922, 21.414], [0.271, 1.671, 23.225], [0.271, 8.672, 23.227], [3.369, -0.11, 19.121], [7.154, 5.16, 19.689], [8.063, 3.443, 19.09], [7.02, 1.666, 19.537], [4.12, 5.245, 15.4], [3.117, -0.078, 21.216], [5.518, 8.67, 23.23], [1.972, 1.639, 19.664], [9.622, 3.421, 22.805], [4.419, 5.147, 18.896], [1.704, 5.176, 21.702], [1.929, 2.726, 14.544], [1.936, 5.296, 19.541], [10.25, 1.622, 16.338], [1.708, 1.673, 21.701], [0.586, 6.924, 21.412], [4.582, 7.143, 17.268], [6.958, 1.671, 21.71], [10.091, 10.1, 18.351], [2.032, 8.65, 19.428], [6.036, 8.557, 17.827], [8.414, 6.689, 19.086], [5.842, 3.422, 21.417], [4.563, 10.06, 17.296], [1.707, 8.674, 21.7], [0.592, -0.077, 21.411], [0.269, 5.173, 23.227], [5.516, 5.172, 23.23], [9.208, 5.586, 14.177], [3.227, 3.407, 19.017], [9.62, 6.922, 22.804], [8.368, -0.085, 21.224], [4.383, 1.669, 19.03], [10.068, 7.189, 18.073], [5.665, 3.037, 14.46], [8.35, 0.088, 19.086], [3.115, 3.424, 21.22], [9.625, -0.081, 22.803], [8.329, 5.174, 23.178], [8.331, 1.674, 23.179], [0.704, 5.368, 17.816], [3.075, 5.177, 23.173], [9.322, 3.363, 14.65], [7.029, 6.766, 17.687], [6.956, 8.672, 21.707], [3.111, 6.931, 21.218], [0.59, 3.424, 21.412], [3.079, 1.674, 23.173], [4.367, 6.923, 22.802], [5.519, 1.671, 23.23], [3.359, 6.945, 19.011], [1.592, 3.408, 17.811], [8.329, 8.671, 23.18], [5.491, 5.187, 17.057], [4.664, 8.638, 19.352], [3.891, 7.476, 15.105], [6.565, 6.46, 13.205], [0.232, 5.65, 12.364], [6.87, 3.565, 17.459], [6.53, 6.688, 14.647], [7.121, 10.34, 17.508], [8.689, 4.147, 11.829], [10.11, 6.289, 13.432], [3.132, 9.388, 15.516], [9.498, 4.842, 18.746], [10.372, 7.532, 13.851], [7.322, 4.071, 13.869], [9.79, 4.586, 15.018], [2.077, 6.851, 17.356], [3.815, 10.387, 16.108], [5.732, 1.633, 17.394], [6.055, 7.801, 15.225], [0.956, 8.754, 17.47], [0.256, 10.073, 14.626]]}, "run_times": ["melt and quench of 2 cells with the learned potential PET-MAD, 64 runs (164 atoms): 3,859 to 5,714 s each on 4 vCPUs (AMD EPYC, Intel Xeon).", "r²SCAN relaxation, 127 runs (164 atoms): 118 to 786 s each on 16 vCPUs (AMD EPYC, Intel Xeon).", "HSE06 single point, 4 runs (164 atoms): 453 to 815 s each on 16 vCPUs (AMD EPYC, Intel Xeon)."]}